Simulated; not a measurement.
{"formula": "AcUPO2", "space_group": "Cmcm", "property": "effective masses", "method": {"name": "r²SCAN without spin–orbit coupling or phonons, as the bare bands' conductivity masses, averaged over each edge's carriers at 300 K", "program": "The DFT code and BoltzTraP2 26.3.1", "known_error": "We have no test on magnets or on f bands, whose masses depend strongly on the functional."}, "notes": ["A carrier's mass is the harmonic mean over directions.", "The distance to the next band is the least at one k-point, among the states within 0.1 eV of the edge.", "The moments are held in their order, which a real crystal may have lost at 300 K. Another order, even of nearly the same energy, can halve or double a heavy mass.", "Values are capped at 50 mₑ. A heavier mass is only rough, and the interpolation's noise can make it far too light.", "In reality an actinide's 5f bands are much changed by spin–orbit coupling and by correlation, which are left out, so the figures for any edge that is made of them are only a rough guide.", "The remaining notes are on the crystal's structure and ground state.", "A partly filled 5f shell has several states in r²SCAN, and a calculation can end in one that is up to 0.1 eV per atom above the lowest, with another gap and another ranking of the magnetic orders.", "The ground state's moments on uranium are the spins alone, without the orbital moments that spin–orbit coupling brings. The real moments on uranium, and their order, may be quite different, or they may vanish.", "r²SCAN puts the filled 5f levels of uranium too high and the empty ones too low, so the real gap may be much wider than r²SCAN's, as it was by 1.5 to 2 eV in our tests of three dioxides.", "The ground state's two gaps alone don't show whether spin–orbit coupling has inverted the bands.", "r²SCAN can choose the wrong magnetic order, or give one to a crystal that really has none."], "caution": "Some of these results are doubtful; see the notes after them.", "structure": {"cell": {"a": 4.033, "b": 12.326, "c": 7.77}, "sites": [["Ac", "4c", 0, 0.268, 0.25], ["U", "4a", 0, 0, 0], ["P", "4c", 0, 0.5396, 0.25], ["O", "8f", 0, 0.1651, 0.5579]], "relaxed_in": "r²SCAN", "starting_structure": "a calculated one from the Alexandria database"}, "values": {"electron_mass_mₑ": 0.59, "electron_masses_by_direction_mₑ": {"along a": 0.25, "along c": 0.92, "along b": "over 50"}, "electron_density_of_states_mass_mₑ": 2.1, "effective_density_of_conduction_states_at_300_K_per_cm3": 7.7e+19, "distance_to_the_next_conduction_band_of_its_spin_eV": 0.0, "hole_mass_mₑ": 0.34, "hole_masses_by_direction_mₑ": {"along c": 0.18, "along a": 0.32, "along b": 15}, "hole_density_of_states_mass_mₑ": 1.2, "effective_density_of_valence_states_at_300_K_per_cm3": 3.5e+19, "distance_to_the_next_valence_band_of_its_spin_eV": 0.0}, "ground_state": {"method": "r²SCAN", "program": "dft", "energy_above_hull_meV_per_atom": 0, "magnetic_order": "antiferromagnetic"}, "notes_on_the_results": {"notes": ["Electrons: 0.25 mₑ along a, 0.92 along c and 230 along b, with a harmonic mean of 0.59. Their density-of-states mass, with all bands and valleys, is 2.12 mₑ. Two bands of one spin meet at the edge, to within 5 meV.", "Two bands of one spin meet at the valence top, to within 5 meV.", "HSE06 leaves no gap, so the real crystal may be a semimetal without these band edges.", "The magnetic cell is twice as large as the crystal's primitive cell. That folds the bands, so the next band can be the same one, brought from another wavevector."]}, "run_times": {"this_property": ["r²SCAN single point with band energies, 7 runs (20 atoms, 240 k-points, spin-polarised): from 65 s (bands at 98 k-points) to 4.6 min (bands at 320 k-points) on 16 vCPUs, summing to 17 min.", "BoltzTraP2, band interpolation and Boltzmann transport (20 atoms, 12 bands, 500 irreducible k-points): 23 s on 4 vCPUs (Intel Xeon).", "Together these used 4.6 vCPU-hours."]}}